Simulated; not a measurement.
{"formula": "Cs8Br3Cl4F", "space_group": "C2/m", "property": "spin–orbit splittings at the band edges", "method": {"name": "r²SCAN with spin–orbit coupling", "program": "dft", "known_error": "In our tests on 11 semiconductors with no atom heavier than tellurium, r²SCAN's split-off energies were typically 5% under the measured ones (in Carrier and Wei, arXiv:cond-mat/0403409), while its gaps are usually too narrow, and its spin splittings have had only one test against measurement (Sakano et al., arXiv:1205.3005)."}, "notes": ["The bands, and so the gap, were made self-consistent with spin–orbit coupling, with no atom moved.", "The crystal has an inversion, which with time reversal keeps every level twofold, so no band's spins are split.", "The remaining notes are on the crystal's structure and ground state.", "The gap of a halide in r²SCAN+rVV10 is typically 25 to 35% too narrow, by our tests."], "caution": "Some of these results are doubtful; see the notes after them.", "structure": {"cell": {"a": 16.999, "b": 9.83, "c": 9.79, "beta": 125.2}, "sites": [["Cs", "4i", 0.2571, 0, 0.7489], ["Cs", "4i", 0.2545, 0, 0.2635], ["Cs", "8j", 0.004, 0.2727, 0.2392], ["Br", "2a", 0, 0, 0], ["Br", "4e", 0.25, 0.25, 0], ["Cl", "2c", 0, 0, 0.5], ["Cl", "2d", 0, 0.5, 0.5], ["Cl", "4f", 0.25, 0.25, 0.5], ["F", "2b", 0, 0.5, 0]], "relaxed_in": "r²SCAN+rVV10", "starting_structure": "a calculated one from the Alexandria database"}, "values": {"r²SCAN_gap_without_the_coupling_eV": 5.12, "r²SCAN_gap_with_the_coupling_eV": 5.07, "valence_top_at": "Γ", "conduction_bottom_at": "Γ", "valence_spin_splitting_meV": 0, "valence_spin_splitting_coefficient_α_eV_Å": 0, "conduction_spin_splitting_meV": 0, "conduction_spin_splitting_coefficient_α_eV_Å": 0}, "ground_state": {"method": "r²SCAN+rVV10", "program": "dft", "energy_above_hull_meV_per_atom": 71, "magnetic_order": "none"}, "notes_on_the_results": {"notes": ["Without the coupling, the valence edge at Γ has three levels within 51 meV. With it, the second pair of levels there lies 32 meV lower than the first, and the third 80 meV lower. The closest fit to one threefold level has a split-off energy of 54 meV. That doesn't count as a value, since without the coupling another level lies only 111 meV beyond them, and may be among those pairs.", "Without the coupling, the conduction edge isn't a threefold level that lies clear of the other bands, so it gets no split-off energy."]}, "run_times": {"this_property": ["r²SCAN single point (16 atoms, 16 k-points): 21 s on 4 vCPUs (Intel Xeon).", "r²SCAN single point (16 atoms, 4×4×4 k-mesh): 5 s on 16 vCPUs (AMD EPYC).", "r²SCAN single point with band energies (16 atoms, 16 k-points, bands at 50 k-points): 22 s on 16 vCPUs (Intel Xeon).", "r²SCAN single point with band energies (16 atoms, 16 k-points, bands at 5 k-points): 26 s on 4 vCPUs (Intel Xeon).", "r²SCAN+SOC single point with band energies (16 atoms, 16 k-points, with a search for the band edges over many further k-points): 12 s on 16 vCPUs (AMD EPYC).", "Together these used 14 vCPU-minutes."]}}